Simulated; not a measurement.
{"formula": "SrMn3P2", "space_group": "C2/m", "property": "electric field gradients and quadrupole couplings", "method": {"name": "r²SCAN", "program": "dft", "known_error": "In our tests on 74 crystals, none a known magnet or with a U, 83 quadrupole couplings lay typically 10% from the measured ones, but small ones can be far off, and in four salts with nearly degenerate d orbitals Fe's Mössbauer splittings were mostly 1.6 to 3 times too large."}, "notes": ["The gradients are for atoms at rest. Vzz is the tensor's principal value of largest size. A coupling is the size of eQVzz/h, for the isotope's tabulated quadrupole moment Q (Stone, IAEA, INDC(NDS)-0833, 2021). A site's number counts its element's sites in the structure's order.", "The gradients are those of the magnetic state, whose order, uneven filling of the orbitals or slight distortion can give a site a gradient or an asymmetry that the structure's symmetry forbids. Where it makes a site's atoms differ, the largest is given. An NQR line leaves out the hyperfine field of that order, which would split it.", "The remaining notes are on the crystal's structure and ground state.", "r²SCAN can give a metal moments that are too large, or that the real one lacks, and can choose the wrong order.", "r²SCAN's large moments on Mn made several metals' volumes over 5% too large in our tests."], "caution": "Some of these results are doubtful; see the notes after them.", "structure": {"cell": {"a": 15.38, "b": 3.851, "c": 8.391, "beta": 117.41}, "sites": [["Sr", "4i", 0.1367, 0, 0.0765], ["Mn", "4i", 0.0415, 0, 0.394], ["Mn", "4i", 0.3175, 0, 0.5443], ["Mn", "4i", 0.4057, 0, 0.3406], ["P", "4i", 0.2004, 0, 0.6629], ["P", "4i", 0.4821, 0, 0.7846]], "relaxed_in": "r²SCAN", "starting_structure": "a calculated one from the Alexandria database"}, "values": {"sites": {"Sr": {"Vzz_1e21_V_per_m2": -4.26, "asymmetry": 0.85, "isotope": "87Sr", "quadrupole_coupling_size_MHz": 31.4, "highest_NQR_line_MHz": 4.91}, "Mn1": {"Vzz_1e21_V_per_m2": 4.71, "asymmetry": 0.49, "Vzz_axis": "at 88° to its shortest bond (to P)", "isotope": "55Mn", "quadrupole_coupling_size_MHz": 37.6, "highest_NQR_line_MHz": 10.8}, "Mn2": {"Vzz_1e21_V_per_m2": -3.6, "asymmetry": 0.94, "Vzz_axis": "at 43° to its shortest bond (to P)", "isotope": "55Mn", "quadrupole_coupling_size_MHz": 28.7, "highest_NQR_line_MHz": 7.67}, "Mn3": {"Vzz_1e21_V_per_m2": 5.8, "asymmetry": 0.8, "Vzz_axis": "at 77° to its shortest bond (to P)", "isotope": "55Mn", "quadrupole_coupling_size_MHz": 46.3, "highest_NQR_line_MHz": 12.7}, "P1": {"Vzz_1e21_V_per_m2": 1.24, "asymmetry": 0.28}, "P2": {"Vzz_1e21_V_per_m2": 0.5, "asymmetry": 0.11}}}, "ground_state": {"method": "r²SCAN", "program": "dft", "energy_above_hull_meV_per_atom": 127, "magnetic_order": "antiferromagnetic"}, "notes_on_the_results": {"notes": ["By Löwdin's projections, Mn1's d orbitals hold 5.71 electrons, and dxy + dx²−y² − (dxz + dyz)/2 − dz² is +0.24, with z along the axis of Vzz; Mn2's d orbitals hold 5.77 electrons, and dxy + dx²−y² − (dxz + dyz)/2 − dz² is −0.08, with z along the axis of Vzz; Mn3's d orbitals hold 5.64 electrons, and dxy + dx²−y² − (dxz + dyz)/2 − dz² is +0.14, with z along the axis of Vzz. These counts move charge from anions to cations, so they compare only between sites with like neighbours, and to about 0.03 electron. A positive imbalance makes Vzz more positive, but uneven p orbitals, which aren't counted, often outweigh it.", "At Sr, P1 and P2, a coarser mesh of k-points may change the gradient by up to a quarter, or by 0.04 × 10²¹ V/m² where it is small.", "Where the asymmetry is near 1, Vzz's sign and axis say little."]}, "run_times": {"this_property": ["r²SCAN single point with electric field gradients, 2 runs (24 atoms, spin-polarised): 2.1 min (210 k-points) and 4.1 min (480 k-points) on 16 vCPUs (AMD EPYC).", "r²SCAN single point (24 atoms, 216 k-points, spin-polarised): 3.0 min on 16 vCPUs (AMD EPYC).", "Together these used 2.4 vCPU-hours."]}}